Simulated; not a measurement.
{"formula": "SrNiPdZn", "space_group": "R3m", "property": "orbital make-up of the electronic states", "method": {"name": "r²SCAN, with Löwdin's projections of the states", "program": "our DFT code", "known_error": "In our tests on 61 crystals, our DFT code and VASP agreed within 0.05 eV on a centre and 1 point on a share nine times in ten, but another choice of orbitals often changes a share by 10 to 60% of itself, and typically moves a centre by 0.1 eV, or by 0.3 for an early metal's d and 0.7 for a metal's p."}, "notes": ["Our DFT code projects the states on free atoms' orbitals, made orthogonal by Löwdin's method, and our own script averages over energy, so counts and shares are approximate.", "A shell's centre is the mean energy of the middle 80% of its filled states, over all its element's atoms, and its marks are the means around their 10% and 90% points. Its count includes its share of the bonds, so a formally empty shell has one too.", "In our tests against measurement (in arXiv:1505.05245 and arXiv:2007.11150), r²SCAN put the d states of Zn and Cd 1.6 to 3.2 eV too high.", "Energies are from the Fermi level, and states are counted down to −12 eV, or −17 for Zn 3d. A shell may have gaps between its marks, so its centre is a mean and needn't be a level. Weight in a distant band can pull a mark far out, and the centre too.", "Densities of states are of both spins, and are converged to about 5%, except beside narrow peaks and in dips. Those at the Fermi level are averaged over about 0.1 eV, so beside a steep edge they take in its tail.", "The rest of the states lies in shells that aren't named, such as most elements' outer s, or in no orbital, as between the atoms. Most metals' empty p shells aren't projected on, so their neighbours' counts and shares take in part of that weight.", "The empty d shell of Sr is projected on for the shares, and not for the counts.", "The d shell of Sr is wide enough to take in part of the neighbours' states, so its weight at the Fermi level can be too high."], "values": {"filled_shells": {"Ni 3d": {"electrons_per_atom": 9.1, "centre_eV": -1.26, "lower_mark_eV": -2.7, "upper_mark_eV": -0.6}, "Pd 4d": {"electrons_per_atom": 9.6, "centre_eV": -3.19, "lower_mark_eV": -4.4, "upper_mark_eV": -1.6}, "Zn 3d": {"electrons_per_atom": 10.0, "centre_eV": -7.19, "lower_mark_eV": -7.4, "upper_mark_eV": -6.8}}, "states_at_the_fermi_level_per_eV_per_atom": 0.38, "mean_states_per_eV_per_atom_in_ranges_from_the_fermi_level": {"−1.5 to 0 eV": 1.52, "−0.3 to 0 eV": 0.47, "0 to 0.3 eV": 0.42, "0 to 1.5 eV": 0.47}, "shares_at_the_fermi_level_percent": {"Ni 3d": 31, "Sr 4d": 20, "Pd 4d": 10, "Zn 3d": 1, "the rest": 38}, "states_at_the_fermi_level_per_eV_per_atom_of_its_element": {"Sr 4d": 0.31, "Ni 3d": 0.48, "Pd 4d": 0.15, "Zn 3d": 0.011}}, "structure": {"cell": {"a": 4.286, "c": 15.602}, "sites": [["Sr", "3a", 0, 0, 0], ["Ni", "3a", 0, 0, 0.1869], ["Pd", "3a", 0, 0, 0.8072], ["Zn", "3a", 0, 0, 0.5055]], "relaxed_in": "r²SCAN", "starting_structure": "a calculated one from the Alexandria database"}, "ground_state": {"method": "r²SCAN", "program": "our DFT code", "energy_above_hull_meV_per_atom": 72, "magnetic_order": "none"}, "notes_on_the_results": {"notes": ["Within 1.5 eV of the Fermi level the density of states, per eV and atom and averaged over about 0.1 eV, is highest (2.87) at −1.30 eV. It stays above half of that from −1.58 to −0.68 eV, which reaches beyond those 1.5 eV. Within 1.5 eV of the Fermi level it is lowest (0.38) at +0.05 eV."]}, "run_times": {"this_property": ["Our DFT code, r²SCAN single point with density of states, 2 runs (4 atoms, 10×10×10 k-mesh, 18×18×18 k-mesh for the density of states): 53 to 55 s each on 4 vCPUs (AMD EPYC).", "Of these, the runs added for the analysis of the shells (methods run: r²SCAN) used 3.5 vCPU-minutes.", "Of these, the runs added for the analysis of the Fermi level (methods run: r²SCAN) used 3.7 vCPU-minutes.", "A calculation may also rest on runs that weren't added for it."]}}